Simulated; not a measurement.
{"formula": "Ge(SeO3)2", "space_group": "Pa-3", "property": "point defect", "of": {"defect": "O vacancy"}, "method": {"name": "DD-RSH-CAM supercell at one k-point, with the atoms held where r²SCAN left them after a search in PBEsol, and corrected for its size", "program": "VASP 6.6.1, with our DFT code for the band gap and the permittivities, and pydefect 0.10.1 for the correction", "known_error": "Seven anion vacancies' levels were 0.2 eV from measured ones on average."}, "notes": ["The remaining notes are on the crystal's structure and ground state.", "The gap in r²SCAN is typically 20 to 30% too narrow, by our tests."], "caution": "Some of these results are doubtful; see the notes after them.", "structure": {"cell": {"a": 7.799}, "sites": [["Ge", "4a", 0, 0, 0], ["Se", "8c", 0.3297, 0.3297, 0.3297], ["O", "24d", 0.0279, 0.7384, 0.4699]], "relaxed_in": "r²SCAN", "starting_structure": "a calculated one from the Materials Project"}, "values": {"host_band_gap_eV": 6.95, "stable_charges": [2, 1, 0, -1, -2], "transition_levels": [{"charges": "+2/+1", "above_valence_band_eV": 2.06, "below_conduction_band_eV": 4.89}, {"charges": "+1/0", "above_valence_band_eV": 3.75, "below_conduction_band_eV": 3.2}, {"charges": "0/-1", "above_valence_band_eV": 5.95, "below_conduction_band_eV": 1.0}, {"charges": "-1/-2", "above_valence_band_eV": 5.96, "below_conduction_band_eV": 0.99}]}, "ground_state": {"method": "r²SCAN", "program": "our DFT code", "energy_above_hull_meV_per_atom": 5, "magnetic_order": "none"}, "notes_on_the_results": {"notes": ["Charges from +2 to −2 were calculated, in a supercell of 72 atoms whose images lie 11.0 Å apart. There, at one mean-value k-point, away from Γ, VASP relaxed 13 defect structures with PBEsol, and then, with r²SCAN, the best at each charge that the defect held. A relaxation stops, often at its first step in the second functional, once it is predicted to gain under 4 meV more in the first or 8 meV in the second, and that gain is counted. One that runs out of steps may have up to 50 meV left. The size correction (after Kumagai and Oba) uses a static permittivity of 7.7.", "VASP then ran DD-RSH-CAM on five of the defect's structures and on the perfect cell, with the atoms held. Those are the states that were stable in r²SCAN or might become so, and the hybrid hasn't tested any other charge. The valence-band top is the perfect cell's highest level, moved by r²SCAN's step from its k-point to the true top, and the gap of 6.9 eV is DD-RSH-CAM's by our DFT code. DD-RSH-CAM's share of exact exchange falls from 100% at short range to 28% at long range, which is the inverse of the crystal's electronic permittivity, and is half way between at 0.3 Å.", "As the Fermi level rises through the gap, the defect's charge goes from +2 to +1, then 0, then −1, then −2. (+2/+1) lies 2.06 eV above the valence-band top and 4.89 eV below the conduction-band bottom. (+1/0) lies 3.75 eV above the valence-band top and 3.20 eV below the conduction-band bottom. (0/−1) lies 5.95 eV above the valence-band top and 1.00 eV below the conduction-band bottom. (−1/−2) lies 5.96 eV above the valence-band top and 0.99 eV below the conduction-band bottom.", "Counting from the valence-band top, the study from r²SCAN's energies, in HSE06's gap of 5.1 eV, has (+2/+1) at 1.42 eV; (+1/0) at 2.50 eV; (0/−1) at 4.67 eV; (−1/−2) at 4.76 eV. That puts (+2/+1) 3.67 eV, (+1/0) 2.59 eV, (0/−1) 0.42 eV and (−1/−2) 0.33 eV below HSE06's conduction-band bottom.", "At a charge of +2, its nearest Se (at first 1.71 Å away) moves about 0.85 Å outwards, and its nearest Ge (at first 1.89 Å away) moves about 0.15 Å outwards. At a charge of +1, with one unpaired electron and 63% of the atoms' spin on one Se, its nearest Se (at first 1.71 Å away) moves about 0.15 Å outwards, and its nearest Ge (at first 1.89 Å away) moves about 0.2 Å outwards. At a charge of 0, its nearest Se (at first 1.71 Å away) moves about 0.1 Å inwards, and its nearest Ge (at first 1.89 Å away) moves about 0.15 Å inwards. At a charge of −1, with one unpaired electron and 56% of the atoms' spin on one Ge and one Se, its nearest Se (at first 1.71 Å away) moves by under 0.05 Å on average, and its nearest Ge (at first 1.89 Å away) moves about 0.15 Å inwards. At a charge of −2, its nearest Se (at first 1.71 Å away) moves about 0.3 Å inwards, and its nearest Ge (at first 1.89 Å away) moves about 0.2 Å inwards.", "At a charge of −2, DD-RSH-CAM leaves a force of 2.0 eV/Å, net of any in the perfect cell, on an atom, so that state might gain up to some tenths of an eV by relaxing.", "The charge −1 is stable by only 0.01 eV, which is within this method's error, so it may not be stable at all. In our tests on nine oxides of Zn, Cd or main-group metals, DD-RSH-CAM's gap was always wider than the measured one, by 0.7 eV on average. So this gap may be too wide, and levels may lie nearer one edge or both than is given.", "The remaining notes are on the crystal's structure and ground state.", "The crystal lies 5 meV per atom above another structure of this formula, one from the Materials Project in space group P2_1/c."]}, "run_times": {"this_property": ["Our DFT code, r²SCAN DFPT permittivity and Born charges with their ground state (36 atoms, 3×3×3 k-mesh, further k-points of its own for the field's response): 17 s on 16 vCPUs (AMD EPYC).", "Our DFT code, RPA@r²SCAN dielectric matrix at one q-point with its ground state (36 atoms, 1 k-point, 1,979 empty bands, 150 eV screening cutoff): 52 s on 16 vCPUs (Intel Xeon).", "Our DFT code, DD-RSH-CAM single point (36 atoms, 3×3×3 k-mesh): 58 s on 16 vCPUs (AMD EPYC).", "Our DFT code, DD-RSH-CAM's screened stand-in single point with band energies (36 atoms, 3×3×3 k-mesh, bands at 1 k-point): 2.6 min on 16 vCPUs (Intel Xeon).", "Our DFT code, r²SCAN single point (36 atoms, 3×3×3 k-mesh): 11 s on 4 vCPUs (AMD EPYC).", "Our DFT code, HSE06 single point with band energies (36 atoms, 3×3×3 k-mesh, bands at 1 k-point): 56 s on 16 vCPUs (AMD EPYC).", "Our DFT code, r²SCAN single point with band energies (36 atoms, 54 k-points, bands at 4 k-points): 21 s on 4 vCPUs (AMD EPYC).", "Our DFT code, r²SCAN DFPT Γ-point phonons, permittivity and Born charges with their ground state (36 atoms, 3×3×3 k-mesh, further k-points of its own for the field's response): 76 s on 16 vCPUs (AMD EPYC).", "pydefect, finite-size charge corrections, 18 runs: 2 to 3 s each on 4 vCPUs, summing to 45 s.", "Its runs, timed or not, include those on the perfect crystal, and the semilocal search for the defect's structures."]}}